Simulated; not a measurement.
{"formula": "Ag", "space_group": "Fm-3m", "property": "a first look at the mean thermal expansion and, from orthorhombic up, each axis's", "method": {"name": "quasi-harmonic phonons in a learned potential, starting from the crystal as relaxed in r²SCAN", "program": "the learned potential PET-MAD", "settings": {"potential": "PET-MAD"}, "run_in": "PET-MAD", "by_quantity": ["bulk modulus: PET-MAD, Reuss's bound at 300 K, on a structure that the potential relaxed and DFT didn't", "Grüneisen parameter, linear thermal expansion: PET-MAD, quasi-harmonic to first order, on a structure that the potential relaxed and DFT didn't, at 300 K", "heat capacity: PET-MAD, quasi-harmonic to first order, at constant pressure, on a structure that the potential relaxed and DFT didn't, at 300 K", "mean linear thermal expansion: PET-MAD, quasi-harmonic to first order, on a structure that the potential relaxed and DFT didn't"], "in_general": "The potential, not DFT, relaxes the crystal, whose phonons are calculated with it pulled and pushed. Grüneisen's relation gives the expansion, at the volume of 0 K. A potential's phonons can change erratically with strain. Which axis expands most is often wrong. The potential gives the forces and stresses. Our own scripts relax the crystal and take its compliance and force constants by finite differences, phonopy interpolates those, and the scripts sum over the modes.", "caveats": ["This first-order formula was chosen here over the full quasi-harmonic one because it matched measured expansions better, and this crystal may have been among those compared."]}, "structure": {"cell": {"a": 4.105}, "sites": [["Ag", "4a", 0, 0, 0]], "relaxed_in": "r²SCAN", "starting_structure": "a measured one from the Crystallography Open Database"}, "values": {"mean_linear_thermal_expansion_at_300_K_by_a_learned_potential_in_10⁻⁶/K": 16.3, "mean_linear_thermal_expansion_from_300_to_1000_K_by_a_learned_potential_in_10⁻⁶/K": 16.6, "mean_Grüneisen_parameter_at_300_K_by_a_learned_potential": 1.73, "thermal_pressure_coefficient_at_300_K_by_a_learned_potential_in_MPa/K": 4.01, "Reuss_bulk_modulus_at_300_K_by_a_learned_potential_in_GPa": "78.0 (and 83.4 at 0 K without vibrations)", "heat_capacity_at_constant_pressure_at_300_K_by_a_learned_potential_in_J/(K·mol_of_atoms)": 25.0, "thermal_expansion_along_a_at_300_K_by_a_learned_potential_in_10⁻⁶/K": 16.3, "thermal_expansion_along_b_at_300_K_by_a_learned_potential_in_10⁻⁶/K": 16.3, "thermal_expansion_along_c_at_300_K_by_a_learned_potential_in_10⁻⁶/K": 16.3}, "notes_on_the_results": {"notes": ["Thermal expansion, quasi-harmonic to first order, in the learned potential PET-MAD, which learned r²SCAN. The potential itself relaxed the crystal, to 17.44 Å³ per atom, and every value here is for that structure, which DFT didn't relax. The phonons are on a dense mesh, with the crystal pulled and pushed a little. It leaves out electrons, spins, defects, melting and other changes of phase, and any anharmonicity beyond the modes' shift with strain.", "At 300 K the mean linear coefficient is 16.3 × 10⁻⁶/K. The mean coefficient is 13.4 at 100 K, 15.8 at 200 K, 16.5 at 400 K, 16.6 at 500 K, 16.6 at 700 K and 16.7 at 1000 K, and averages 16.6 from 300 to 1000 K. The modes and the stiffness are kept as at 0 K, so a real crystal's coefficient usually rises further when hot.", "At 300 K the coefficient is the mean Grüneisen parameter, 1.73, times the heat capacity, 2.31 J/(K cm³), over three times the bulk modulus, 82.0 GPa by Reuss's bound, all at the volume that zero-point motion gives at 0 K. The first two multiply to the thermal pressure coefficient, by which the pressure rises at fixed volume: 4.01 MPa/K.", "The lowest third of the modes, at 64 cm⁻¹ on average, have a Grüneisen parameter of 0.87, and add 2.8 × 10⁻⁶/K to the mean coefficient. For the middle third (97 cm⁻¹) those are 1.88 and 5.9, and for the highest (138 cm⁻¹) 2.46 and 7.6.", "Zero-point motion changes the static crystal's volume by +0.40%, and warming to 300 K by a further +1.14%. That takes the bulk modulus from the static crystal's 83.4 GPa to 78.0. The heat capacity at 300 K is 24.4 J/(K·mol of atoms) at constant volume, and 25.0 at constant pressure."]}, "run_times": {"this_calculation": ["The learned potential PET-MAD, relaxation (1 atom): 13 s on 4 vCPUs (AMD EPYC).", "The learned potential PET-MAD, relaxation, and quasi-harmonic phonons in supercells (1-atom unit cell): 32 s on 4 vCPUs (AMD EPYC).", "Together these used 3.0 vCPU-minutes."]}}